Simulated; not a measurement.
{"formula": "TiCu4ZnIn2", "space_group": "P4/mmm", "property": "magnetic ground state among collinear orders", "method": {"name": "r²SCAN", "program": "dft", "known_error": "On metals with no moment on V to Ni or in an f shell in our tests, it told rightly whether a magnet has a net moment or is an antiferromagnet in 4 of 7, gave moments to 7 of 18 that have no magnetic order, and made weak magnets' moments several times too large. Its competing phases and elements may have used any of our builds. Put on one zero, their energies agreed within 0.13 meV per atom in nine of ten, but about one magnetic run in fifty ended in another state."}, "notes": ["The moments are spins alone, and a site's is that within a sphere whose radius is about 0.4 of its atom's shortest bond."], "caution": "Some of these results are doubtful; see the notes after them.", "structure": {"cell": {"a": 4.2, "c": 6.729}, "sites": [["Ti", "1a", 0, 0, 0], ["Cu", "4i", 0, 0.5, 0.2571], ["Zn", "1d", 0.5, 0.5, 0.5], ["In", "1b", 0, 0, 0.5], ["In", "1c", 0.5, 0.5, 0]], "relaxed_in": "r²SCAN", "starting_structure": "a calculated one from the Open Quantum Materials Database"}, "values": {"magnetic_order": "antiferromagnetic", "kind_of_order_is_decided_in_this_method": true, "net_moment_μB_per_formula_unit": 0.0, "site_moments_μB": {"Ti": [0.55, -0.55]}, "list_of_orders": [{"order": "the ground state's order (spins opposed in all of the Ti–Ti pairs at 4.19 Å)", "energy_meV_per_magnetic_atom": -12.5}, {"order": "spins opposed in half of the Ti–Ti pairs at 4.19 Å", "energy_meV_per_magnetic_atom": -3.0}, {"order": "no moments", "energy_meV_per_magnetic_atom": 0}]}, "ground_state": {"method": "r²SCAN", "program": "dft", "energy_above_hull_meV_per_atom": 72}, "notes_on_the_results": {"notes": ["By their coarse meshes of k-points, the list's energies can be several meV off.", "Spins are opposed in all of the Ti–Ti pairs at 4.20 Å and in none at 5.94 Å. The spins form alternating (111) layers, 2.7 Å apart. Only some starts reach its moments, and DFT often gives such a metal moments that the real one lacks, so this one's may not be real.", "This is the lowest state found from nine collinear starts. The list's distances and energies, per Ti, are from rougher runs with fewer k-points, on the structure relaxed from parallel spins. With the two compared states relaxed and with the full k-points, this state lies 11.5 meV per Ti below the state without moments."]}}